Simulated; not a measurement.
{"formula": "CaPt2Ge2", "space_group": "C2/m", "property": "plasma frequency and Fermi velocity", "method": {"name": "r²SCAN", "program": "The DFT code and BoltzTraP2 26.3.1", "known_error": "In our tests on 28 metals, its plasma frequencies missed the measured ones by 13% in the median and were mostly too high, most of all in the magnets Fe and FeSn, at 1.7 and 2.6 times the measured."}, "notes": ["BoltzTraP2 interpolated the bands from 622 irreducible k-points. The sums over the Fermi surface are at 300 K, without spin–orbit coupling. The plasma frequency is Drude's, unscreened. All electrons are taken to have one mean free path λ, which isn't calculated. Correlations that make electrons heavier are left out."], "caution": "The crystal's structure or ground state is in some doubt; see the notes after the results.", "structure": {"cell": {"a": 5.681, "b": 6.94, "c": 5.451, "beta": 117.34}, "sites": [["Ca", "2a", 0, 0, 0], ["Pt", "4h", 0, 0.2141, 0.5], ["Ge", "4i", 0.3957, 0, 0.7249]], "relaxed_in": "r²SCAN", "starting_structure": "a calculated one from the Alexandria database"}, "values": {"plasma_frequency_eV": 4.66, "rms_fermi_velocity_1e5_m_per_s": 7.31, "resistivity_times_mean_free_path_1e-16_ohm_m2": 17.4, "lowest_plasma_frequency_eV": 3.79, "highest_plasma_frequency_eV": 5.16, "resistivity_times_mean_free_path_along_best_axis_1e-16_ohm_m2": 15.0, "resistivity_times_mean_free_path_along_worst_axis_1e-16_ohm_m2": 23.7}, "ground_state": {"method": "r²SCAN", "program": "dft", "energy_above_hull_meV_per_atom": 23, "magnetic_order": "none"}, "notes_on_the_results": {"notes": ["The plasma frequency is 5.16 eV at 6° from the normal to the ab plane, 4.92 along b and 3.79 at 6° from a, with a root mean square of 4.66. On their own k-mesh, these sums have 0.30 states per eV and atom at the Fermi level.", "The resistivity times λ is 15.0 × 10⁻¹⁶ Ω m² along b, 15.7 at 10° from the normal to the ab plane and 23.7 at 10° from a, with a harmonic mean of 17.4.", "The remaining notes are on the crystal's structure and ground state.", "The crystal lies 23 meV per atom above another structure of this formula, one from OQMD in space group P2_1/c.", "Another structure of this formula, one from the Materials Project in space group P4/nmm, lies 8 meV per atom below the crystal."]}, "run_times": {"this_property": ["r²SCAN single point with band energies, 2 runs (5 atoms, 504 k-points): 12 s (bands at 221 k-points) and 16 s (bands at 320 k-points) on 4 vCPUs (AMD EPYC).", "r²SCAN single point with band energies (5 atoms, 504 k-points, bands at 622 k-points): 9 s on 16 vCPUs (Intel Xeon).", "BoltzTraP2, band interpolation and Boltzmann transport, 2 runs (5 atoms, 4 bands): 8 s (221 irreducible k-points) and 10 s (622 irreducible k-points) on 4 vCPUs (AMD EPYC).", "Together these used 5.5 vCPU-minutes."]}}